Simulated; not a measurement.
{"formula": "Ga2Te5", "space_group": "Cc", "property": "point defect", "of": {"defect": "Ga vacancy", "site": ["Ga", "4a", 0.0011, 0.3869, 0.6572]}, "method": {"name": "r²SCAN+rVV10 supercell at one k-point, searched from several starting structures in PBEsol, corrected for its size, and set against HSE06's band edges", "program": "VASP 6.6.1, with our DFT code for the band edges and the permittivity, and pydefect 0.10.1 for the correction"}, "notes": ["The remaining notes are on the crystal's structure and ground state.", "Without spin–orbit coupling, a narrow gap in r²SCAN+rVV10 of a compound of Sb, Te, Hg or Tl can be too wide as well as too narrow."], "caution": "Some of these results are doubtful; see the notes after them.", "values": {"host_band_gap_eV": 1.24, "stable_charges": null, "transition_levels": [{"charges": "0/-1", "above_valence_band_eV": null, "below_conduction_band_eV": null}], "formation_energy_with_fermi_level_at_valence_band_top_eV": {"0": null, "-1": 1.56}, "formation_energy_with_fermi_level_in_mid_gap_eV": 0.94, "growth_for_these_energies": {"favours_the_defect": "most", "chemical_potentials_from_elements_at_0_K_eV": {"Ga": -0.98}, "in_equilibrium_with": ["elemental Te"]}, "opposite_growth": {"chemical_potentials_from_elements_at_0_K_eV": {"Ga": -0.92}, "in_equilibrium_with": ["solid Ga₂Te₃ from the Materials Project"], "adds_to_formation_energy_eV": 0.06}}, "structure": {"cell": {"a": 4.163, "b": 16.073, "c": 13.542, "beta": 90.15}, "sites": [["Ga", "4a", 0, 0.0042, 0], ["Ga", "4a", 0.0011, 0.3869, 0.6572], ["Te", "4a", 0.0011, 0.3083, 0.0809], ["Te", "4a", 0.001, 0.2391, 0.731], ["Te", "4a", 0.0014, 0.0139, 0.1981], ["Te", "4a", 0.4987, 0.3558, 0.9294], ["Te", "4a", 0.4996, 0.1031, 0.9584]], "relaxed_in": "r²SCAN+rVV10", "starting_structure": "a calculated one from the Open Quantum Materials Database"}, "ground_state": {"method": "r²SCAN+rVV10", "program": "our DFT code", "energy_above_hull_meV_per_atom": 8, "magnetic_order": "none"}, "notes_on_the_results": {"notes": ["Charges from +3 to −1 were calculated, in a supercell of 56 atoms whose images lie 10.2 Å apart. There, at one mean-value k-point, away from Γ, VASP relaxed 19 defect structures with PBEsol, and then, with r²SCAN+rVV10, the best at each charge that the defect held. A relaxation stops, often at its first step in the second functional, once it is predicted to gain under 4 meV more in the first or 8 meV in the second, and that gain is counted. One that runs out of steps may have up to 50 meV left. The size correction (after Kumagai and Oba) uses a static permittivity taken as 13 to 92 by axis. In our DFT code's perturbation theory with r²SCAN a polar vibration is too near zero in frequency to fix the permittivity, and that vibration is taken as real and very soft. Of two sites it is on the one that is lowest at a charge of +1, by 0.44 eV in PBEsol. Its other charges were started only there, and on another site its levels may differ.", "Aligned by the mean electrostatic potential, HSE06's valence-band top lies 0.12 eV below r²SCAN+rVV10's, and its conduction-band bottom 0.18 eV above r²SCAN+rVV10's, whose gap is 0.93 eV with the supercell's settings. These values leave out spin–orbit coupling, which narrows the ground state's gap by 0.06 eV. Unless it is said below, a deep level stays put while those edges move, so its depth changes by that edge's shift.", "The level (0/−1) isn't settled: at a charge of 0, the search for a trapped hole found only one that has at most a quarter of its orbital on any one atom, and whose depth this method can't give. Such a carrier can still be a small polaron that one atom shares with its neighbours. By r²SCAN or r²SCAN+rVV10, with the self-interaction taken out, most that we examined had over two thirds of their orbital on seven atoms. Whatever that state's energy, the charges +1 and −1 cross 0.35 eV above the valence-band top and 0.89 eV below the conduction-band bottom, so the acceptor level is at least that deep.", "At a charge of +1, one Te atom nearby moves 2.0 Å, into the empty site, and then has 2 Te at 2.82 to 2.85 Å. At a charge of +2, with one unpaired electron and 72% of the atoms' spin on two Te, one Te atom nearby moves 2.2 Å, into the empty site, and then has 3 Te at 2.85 to 3.36 Å. At a charge of −1, one Te atom nearby moves 1.5 Å towards the site, and then has 3 Te at 2.81 to 3.00 Å.", "At a charge of +3 it or the atoms near it can rearrange, but the best such structure that was found misses being stable by 0.17 eV where it comes nearest: one Te atom nearby moves 2.5 Å, into the empty site, and then has 3 Te at 2.81 to 3.20 Å, and 5 atoms have between them formed 4 Te–Te bonds of 2.81 to 3.20 Å.", "At a charge of +3 at least one starting structure didn't settle, or rearranged the whole cell, and is left out.", "These further numbers aren't settled. A state at a charge of 0 isn't counted, since a carrier might trap itself more deeply. If it is counted, then by r²SCAN+rVV10's own states, at +3, +2, +1, 0 and −1, the metastable (0/−1) lies 0.31 eV above the valence-band top. At a charge of 0 the search for a trapped hole found one that is bound by 0.40 eV, but only 23% of it lies on its leading atom. The distortion that traps the hole costs 0.27 eV, so that its light would peak at 0.57 eV.", "Whether a charge more positive than 0 is stable isn't known, since that turns on an energy that this method can't give.", "These numbers aren't settled, and are only for information. The charges that came out stable are +2, +1 and −1. With the Fermi level at the valence-band top, the formation energy came out at 1.01 eV at a charge of +3, 0.85 eV at +2, 0.85 eV at +1 and 1.55 eV or less at 0. A bound isn't a run's energy, but that of the next charge with a weakly bound carrier added. Counted from the valence-band top, the runs put the level (+2/+1) at 0.01 eV and the level (+1/−1) at 0.35 eV.", "At a charge of +2 it has in effect become Te on Ga's site beside a vacancy of Te. No barrier to that change was calculated, so a plain vacancy may persist, with other levels. Only the nearest neighbours are listed, so longer bonds may be left out.", "The remaining notes are on the crystal's structure and ground state.", "The crystal's structure is within 0.1 Å of space group Cmc2_1.", "The crystal lies 8 meV per atom above another structure of this formula, one from the Materials Project in space group I4/m."], "on_the_method": {"known_error": "This sort of defect wasn't checked systematically, but donors' levels deeper than 0.1 eV were 0.4 eV from measured ones on average, and anion vacancies' 0.6 eV; formation energies were 0.5 eV off for Schottky and Frenkel pairs, nearly all in halides, and a like calculation of neutral oxygen vacancies was 0.8 eV off."}}, "run_times": {"this_property": ["Our DFT code, r²SCAN single point (14 atoms, 24 k-points): 18 s on 4 vCPUs (AMD EPYC).", "Our DFT code, r²SCAN single point (14 atoms, 96 k-points): 13 s on 16 vCPUs (AMD EPYC).", "Our DFT code, r²SCAN single point with band energies, 2 runs (14 atoms, 24 k-points): 16 s (bands at 37 k-points) and 44 s (bands at 66 k-points) on 16 vCPUs.", "Our DFT code, r²SCAN single point with band energies (14 atoms, 24 k-points, bands at 17 k-points): 37 s on 4 vCPUs (AMD EPYC).", "Our DFT code, HSE06 single point with band energies (14 atoms, 45 k-points, bands at 7 k-points): 6.0 min on 32 vCPUs (AMD EPYC).", "Our DFT code, r²SCAN single point with band energies (14 atoms, 45 k-points, bands at 4 k-points): 23 s on 4 vCPUs (AMD EPYC).", "Our DFT code, r²SCAN DFPT Γ-point phonons, permittivity and Born charges with their ground state (14 atoms, 81 k-points, 144-point k-mesh for the density and further k-points of its own for the field's response): 6.4 min on 16 vCPUs (AMD EPYC).", "pydefect, finite-size charge corrections, 29 runs: 2 to 5 s each on 4 vCPUs, summing to 79 s.", "Its runs, timed or not, include those on the perfect crystal, and any on an element, but not those behind its hull of competing phases."]}}